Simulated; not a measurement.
{"formula": "Fe5Sn", "space_group": "C2/m", "property": "electric field gradients and quadrupole couplings", "method": {"name": "r²SCAN", "program": "dft", "known_error": "In our tests on 74 crystals, none a known magnet or with a U, 83 quadrupole couplings lay typically 10% from the measured ones, but small ones can be far off, and in four salts with nearly degenerate d orbitals Fe's Mössbauer splittings were mostly 1.6 to 3 times too large."}, "notes": ["The gradients are for atoms at rest. Vzz is the tensor's principal value of largest size. A site's number counts its element's sites in the structure's order.", "Spin–orbit coupling is left out, which can move the gradients at and beside Sn. In our tests it moved some heavy elements' by next to nothing, and Bi's in Bi₂Se₃ by over half.", "The gradients are those of the magnetic state, whose order, uneven filling of the orbitals or slight distortion can give a site a gradient or an asymmetry that the structure's symmetry forbids. Where it makes a site's atoms differ, the largest is given.", "The remaining notes are on the crystal's structure and ground state.", "r²SCAN puts the magnetic metals Cr, Fe and Co too low in energy beside many of their compounds, so one that has been made can seem unstable, most of all where that element is among its competing phases. r²SCAN puts grey tin, the reference for Sn, about 0.1 eV per atom too far below white tin, the metal (against the real difference in Mehl et al., arXiv:2010.07168). So a metal's formation energy can be about 0.1 eV too high for each Sn atom, as our fit to measured intermetallics also finds, with a wide scatter. That changes its energy above the hull only where elemental Sn is a competing phase.", "r²SCAN can give a metal moments that are too large, or that the real one lacks, and can choose the wrong order."], "caution": "Some of these results are doubtful; see the notes after them.", "values": {"sites": {"Fe1": {"Vzz_1e21_V_per_m2": 4.52, "asymmetry": 0.18, "Vzz_axis": "along c (towards a neighbouring Sn)"}, "Fe2": {"Vzz_1e21_V_per_m2": 3.11, "asymmetry": 0.83, "Vzz_axis": "at 60° to its shortest bond (to Fe)"}, "Fe3": {"Vzz_1e21_V_per_m2": 2.41, "asymmetry": 0.55, "Vzz_axis": "at 25° to its shortest bond (to Fe)"}, "Sn": {"Vzz_1e21_V_per_m2": -2.23, "asymmetry": 0.29}}}, "structure": {"cell": {"a": 8.914, "b": 4.179, "c": 5.203, "beta": 125.72}, "sites": [["Fe", "2a", 0, 0, 0], ["Fe", "4i", 0.3225, 0, 0.1401], ["Fe", "4i", 0.3449, 0, 0.6675], ["Sn", "2c", 0, 0, 0.5]], "relaxed_in": "r²SCAN", "starting_structure": "a calculated one from the Alexandria database"}, "ground_state": {"method": "r²SCAN", "program": "dft", "energy_above_hull_meV_per_atom": 35, "magnetic_order": "ferromagnetic"}, "notes_on_the_results": {"notes": ["By Löwdin's projections, Fe1's d orbitals hold 6.78 electrons, and dxy + dx²−y² − (dxz + dyz)/2 − dz² is +0.10, with z along the axis of Vzz; Fe2's d orbitals hold 6.84 electrons, and dxy + dx²−y² − (dxz + dyz)/2 − dz² is +0.07, with z along the axis of Vzz; Fe3's d orbitals hold 6.77 electrons, and dxy + dx²−y² − (dxz + dyz)/2 − dz² is +0.05, with z along the axis of Vzz. These counts move charge from anions to cations, so they compare only between sites with like neighbours, and to about 0.03 electron. A positive imbalance makes Vzz more positive, but uneven p orbitals, which aren't counted, often outweigh it.", "At Sn, a coarser mesh of k-points may change the gradient by up to a quarter, or by 0.04 × 10²¹ V/m² where it is small.", "Where the asymmetry is near 1, Vzz's sign and axis say little."]}, "run_times": {"this_property": ["r²SCAN single point with electric field gradients, 2 runs (6 atoms, spin-polarised): 74 s (2,400 k-points) and 2.8 min (5,184 k-points) on 16 vCPUs (AMD EPYC).", "r²SCAN single point (6 atoms, 1,152 k-points, spin-polarised): 49 s on 16 vCPUs (AMD EPYC).", "Together these used 78 vCPU-minutes."]}}